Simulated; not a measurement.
{"formula": "BaAg2SiSe2S2", "space_group": "C2", "property": "band gap", "method": {"name": "HSE06, without phonons or spin–orbit coupling, but for the values that name the coupling", "program": "dft", "known_error": "In our tests on 80 compounds of Cu or Ag, HSE06 missed the measured gap by 0.35 eV on average, and was usually too narrow."}, "notes": ["Coordinates of k are in the reciprocal axes of the conventional cell."], "structure": {"cell": {"a": 9.661, "b": 8.041, "c": 6.851, "beta": 133.25}, "sites": [["Ag", "2a", 0, 0, 0], ["Ag", "2a", 0, 0.3857, 0], ["Ba", "2b", 0, 0.6792, 0.5], ["Si", "2b", 0, 0.1685, 0.5], ["Se", "4c", 0.1927, 0.3303, 0.8757], ["S", "4c", 0.18, 0.0226, 0.4933]], "relaxed_in": "r²SCAN+rVV10", "starting_structure": "a calculated one from the Open Quantum Materials Database"}, "values": {"band_gap_eV": 1.6, "gap_type": "indirect", "valence_top_at": "zone-boundary point k = (0, 1, 0)", "conduction_bottom_at": "Γ", "least_direct_gap_eV": 1.84, "least_direct_gap_at": "zone-boundary point k = (0, 1, 0)", "band_gap_with_spin_orbit_eV": 1.6}, "ground_state": {"method": "r²SCAN+rVV10", "program": "dft", "energy_above_hull_meV_per_atom": 12, "band_gap_eV": 1.03, "magnetic_order": "none"}, "notes_on_the_results": {"notes": ["Spin–orbit coupling doesn't change the gap in r²SCAN on this structure, and so is taken not to change HSE06's."]}, "run_times": {"this_property": ["HSE06 single point with band energies (8 atoms, 100 k-points, bands at 1 k-point): 41 s on 16 vCPUs (AMD EPYC).", "r²SCAN single point, 2 runs (8 atoms): 12 s (60 k-points) and 20 s (192 k-points) on 4 vCPUs (AMD EPYC).", "r²SCAN single point with band energies, 2 runs (8 atoms, 60 k-points): 31 s (bands at 116 k-points) and 43 s (bands at 20 k-points) on 4 vCPUs.", "r²SCAN+SOC single point with band energies (8 atoms, 60 k-points, with a search for the band edges over many further k-points): 49 s on 16 vCPUs (AMD EPYC).", "Together these used 31 vCPU-minutes.", "Of these, the runs added for a study of the band edges with spin–orbit coupling (methods run: r²SCAN, r²SCAN+SOC) used 20 vCPU-minutes.", "A calculation may also rest on runs that weren't added for it."]}}